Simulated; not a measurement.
{"formula": "Nb2Ni3S8", "space_group": "Pbam", "property": "band gap under pressure", "method": {"name": "r²SCAN, from cells of slightly less and more volume with the shape and atoms relaxed, at 0 K", "program": "dft", "known_error": "In our tests of r²SCAN on nine mostly stiff crystals without moments, the gap's dE/d ln V was on average 1.0 eV from the measured one and its dE/dP 7 meV per GPa, though a soft crystal's error per GPa can be many times that."}, "caution": "Some of these results are doubtful; see the notes after them.", "values": {"gap_slope_with_pressure_meV_per_GPa": -19.7, "gap_slope_with_log_volume_eV": 0.61, "least_direct_gap_slope_with_log_volume_eV": 1.59, "hydrostatic_bulk_modulus_GPa": 31.0}, "structure": {"cell": {"a": 10.369, "b": 14.232, "c": 3.332}, "sites": [["Ni", "2a", 0, 0, 0], ["Ni", "4g", 0.1482, 0.267, 0], ["Nb", "4h", 0.1878, 0.8742, 0.5], ["S", "4g", 0.0138, 0.8451, 0], ["S", "4g", 0.2119, 0.0004, 0], ["S", "4h", 0.0791, 0.3594, 0.5], ["S", "4h", 0.2326, 0.7079, 0.5]], "relaxed_in": "r²SCAN", "starting_structure": "a calculated one from the Open Quantum Materials Database"}, "ground_state": {"method": "r²SCAN", "program": "dft", "energy_above_hull_meV_per_atom": 0, "band_gap_eV": 0.49, "magnetic_order": "none"}, "notes_on_the_results": {"notes": ["With 2% less and more volume (steps of 0.02 in ln V), and the shape and atoms relaxed, the pressure changes by +0.63 and −0.61 GPa, which is a bulk modulus of 31.0 GPa. Each 1% of volume changes a by 0.59%, b by 0.30% and c by 0.11%.", "The r²SCAN gap changes by −11 meV when squeezed and by +14 meV when stretched, so dE/d ln V is 0.61 eV and dE/dP is −19.7 meV per GPa.", "The least direct gap changes by −31 meV when squeezed and by +33 meV when stretched, so its dE/d ln V is 1.59 eV and its dE/dP is −51.5 meV per GPa.", "A slope of under 1 eV in the volume is within the method's error, so even its sign is unsure.", "The remaining notes are on the crystal's structure and ground state.", "In r²SCAN, a gap as narrow as this crystal's is often half the real one, or less."]}, "run_times": {"this_property": ["r²SCAN relaxation in a fixed cell, 6 runs (26 atoms, 84 k-points): from 17 s (3 steps) to 40 s (5 steps) on 16 vCPUs (AMD EPYC), summing to 2.8 min.", "r²SCAN single point with band energies, 3 runs (26 atoms, 60 k-points, bands at 31 k-points): 13 to 16 s each on 16 vCPUs (AMD EPYC), summing to 43 s.", "Together these used 56 vCPU-minutes."]}}